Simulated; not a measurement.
{"formula": "Mn2Mo3O8", "space_group": "P6_3mc", "property": "relaxed structure and ground state", "method": {"name": "PBE", "program": "VASP 6.6.1", "in_general": "The crystal is relaxed with density functional theory in VASP, a plane-wave PAW code, using PBE, a GGA functional, with spin. DFT starts from a learned potential's guess (PET-MAD or PET-OMat) where that lies near the starting structure, and from the starting structure too where the guess goes far. A few collinear magnetic orders are tried wherever a moment survives, and the relaxation keeps the starting symmetry unless such an order lowers it. All this is at 0 K, for perfectly ordered crystals, without zero-point energy, spin–orbit coupling, a Hubbard U or long-range dispersion forces. VASP gives the energies, forces and stresses, and our own optimiser moves the atoms and the cell, with the stress corrected for the finite cutoff."}, "structure": {"cell": {"a": 5.823, "c": 10.264}, "sites": [["Mn", "2b", "1/3", "2/3", 0], ["Mn", "2b", "1/3", "2/3", 0.4345], ["Mo", "6c", 0.1455, 0.8545, 0.7008], ["O", "2a", 0, 0, 0.0629], ["O", "2b", "1/3", "2/3", 0.803], ["O", "6c", 0.1644, 0.8356, 0.3167], ["O", "6c", 0.4884, 0.5116, 0.5889]], "relaxed_in": "PBE", "starting_structure": "a measured one from the Crystallography Open Database", "before_relaxation": {"space_group": "P6_3mc", "cell": {"a": 5.8, "c": 10.242}, "sites": [["Mn", "2b", "1/3", "2/3", 0], ["Mn", "2b", "1/3", "2/3", 0.4382], ["Mo", "6c", 0.1459, 0.8541, 0.702], ["O", "2a", 0, 0, 0.0642], ["O", "2b", "1/3", "2/3", 0.8036], ["O", "6c", 0.1646, 0.8354, 0.3166], ["O", "6c", 0.4874, 0.5126, 0.5918]]}}, "values": {"volume_Å3_per_atom": 11.59, "density_g_per_cm3": 5.79, "formation_energy_eV_per_atom": -1.791, "band_gap_eV": 0.69, "least_direct_gap_eV": 0.82, "magnetic_order": "ferrimagnetic", "net_spin_moment_μB_per_formula_unit": 0.0, "largest_atomic_spin_moment_μB": 3.94}, "measured": ["Measured at an unlisted temperature: a = 5.800 Å and c = 10.242 Å (Abe et al., Journal of Solid State Chemistry, 2009; COD 1563739). The relaxed volume is 1.0% larger. In the measured cell, the relaxed fractional coordinates put every atom within 0.03 Å of its measured place."], "notes_on_the_results": {"notes": ["Relaxed Mn₂Mo₃O₈: space group P6_3mc, 26 atoms in the primitive cell, 11.59 Å³ per atom, 5.79 g/cm³", "Neighbours: Mn1 has 4 O at 2.02 Å [MnO₄ tetrahedron, angles 101 to 117°]. Mn2 has 6 O (3 at 2.09 and 3 at 2.23 Å) [MnO₆ octahedron, angles 75 to 97°]. Mo has 6 O at 1.97 to 2.17 Å and 2 Mo at 2.54 Å [MoO₆ octahedron, angles 79 to 101°]. O1 has 3 Mo at 2.04 Å. O2 has 1 Mn at 2.02 Å and 3 Mo at 2.17 Å. O3 has 2 Mo at 1.97 Å and 1 Mn at 2.09 Å. O4 has 2 Mn at 2.02 and 2.23 Å and 2 Mo at 2.10 Å. The shortest Mn–Mo distance is 3.33 Å and Mn–Mn 3.43 Å.", "DFT ends in this structure both from the starting structure and from a learned potential's guess.", "Formation energy: −1.791 eV per atom, from α-Mn (space group I-43m, taken as ferrimagnetic, unlike the real metal), bcc Mo (space group Im-3m) and O₂ molecules.", "Magnetism: ferrimagnetic, with no net moment. Spins are opposed in all of the Mn1–Mn2 pairs at 3.43 Å and in all at 4.46 Å. The moments within atomic spheres, whose radii are about 0.4 of each atom's shortest bond and so grow with it, are Mn1 3.81, Mn2 −3.94, O2 0.03 μB.", "This is the lowest state found from 11 collinear starts. On the structure relaxed from parallel spins, rougher runs with fewer k-points give the states these energies in meV per Mn, by the share of pairs that are opposed: this order (all of Mn1–Mn2 at 3.44 Å, all at 4.44 Å and none of Mn1–Mn1 at 6.14 Å), −37; all of Mn1–Mn2 at 3.44 Å, none at 4.44 Å and all of Mn1–Mn1 at 6.14 Å, −34; 2/3 of Mn1–Mn2 at 3.44 Å, all at 4.44 Å and 1/3 of Mn1–Mn1 at 6.14 Å, −29; parallel, 0. With each relaxed and with the full k-points, this state lies 39 meV per Mn below parallel spins. The list leaves out further states, from −29 up.", "Band gap (PBE): 0.69 eV, from the top of the valence bands at M in the spin of the negative moments to the bottom of the conduction bands at M in the other. The least direct gap within one spin is 0.82 eV, at M."]}, "run_times": {"this_calculation": ["VASP, PBE single point, 18 runs (spin-polarised): from 86 s (26 atoms, 48 k-points, light settings) to 13 min (52 atoms, 24 k-points, light settings) on 32 vCPUs, summing to 83 min.", "The learned potential PET-OMat, finite-difference Hessian to precondition DFT's relaxation, 5 runs (26 atoms): 10 to 12 s each on 4 vCPUs (AMD EPYC), summing to 56 s.", "VASP, PBE relaxation, 5 runs (26 atoms, spin-polarised): from 5.0 min (48 k-points, 2 steps) to 98 min (75 k-points, 13 steps) on 32 vCPUs, summing to 2.2 h.", "VASP, PBE single point with band energies (26 atoms, 75 k-points, bands at 88 k-points, spin-polarised): 17 min on 32 vCPUs (Intel Xeon).", "Together these used 125 vCPU-hours."]}}